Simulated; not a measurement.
{"formula": "C4H5CdN3O6", "space_group": "P2_1/c", "property": "spin–orbit splittings at the band edges", "method": {"name": "r²SCAN with spin–orbit coupling", "program": "dft", "known_error": "In our tests on 11 semiconductors with no atom heavier than tellurium, r²SCAN's split-off energies were typically 5% under the measured ones (in Carrier and Wei, arXiv:cond-mat/0403409), while its gaps are usually too narrow, and its spin splittings have had only one test against measurement (Sakano et al., arXiv:1205.3005)."}, "notes": ["The bands, and so the gap, were made self-consistent with spin–orbit coupling, with no atom moved.", "The crystal has an inversion, which with time reversal keeps every level twofold, so no band's spins are split.", "Coordinates of k are in the reciprocal axes of the conventional cell.", "The remaining notes are on the crystal's structure and ground state.", "The gap in r²SCAN+rVV10 is typically 20 to 30% too narrow, by our tests."], "structure": {"cell": {"a": 7.395, "b": 9.946, "c": 10.518, "beta": 93.24}, "sites": [["Cd", "4e", 0.198, 0.0918, 0.321], ["C", "4e", 0.114, 0.1812, 0.0343], ["C", "4e", 0.2126, 0.0502, 0.0302], ["C", "4e", 0.3607, 0.6203, 0.5964], ["C", "4e", 0.4648, 0.7217, 0.6757], ["O", "4e", 0.0697, 0.2376, 0.9313], ["O", "4e", 0.0781, 0.0175, 0.6865], ["O", "4e", 0.0842, 0.2219, 0.1451], ["O", "4e", 0.2505, 0.5573, 0.9803], ["O", "4e", 0.4734, 0.7061, 0.7927], ["O", "4e", 0.4627, 0.1873, 0.389], ["N", "4e", 0.2534, 0.5141, 0.425], ["N", "4e", 0.2766, 0.5123, 0.6374], ["N", "4e", 0.3467, 0.6215, 0.4687], ["H", "4e", 0.065, 0.1158, 0.6702], ["H", "4e", 0.1469, 0.4908, 0.2691], ["H", "4e", 0.1942, 0.5357, 0.0605], ["H", "4e", 0.3714, 0.5902, 1.0042], ["H", "4e", 0.3987, 0.6902, 0.4057]], "relaxed_in": "r²SCAN+rVV10", "starting_structure": "a measured one from the Crystallography Open Database"}, "values": {"r²SCAN_gap_without_the_coupling_eV": 3.94, "r²SCAN_gap_with_the_coupling_eV": 3.94, "valence_top_at": "Γ", "conduction_bottom_at": "zone-boundary point k = (0.5, 0, 0)", "valence_spin_splitting_meV": 0, "valence_spin_splitting_coefficient_α_eV_Å": 0, "conduction_spin_splitting_meV": 0, "conduction_spin_splitting_coefficient_α_eV_Å": 0}, "ground_state": {"method": "r²SCAN+rVV10", "program": "dft", "energy_above_hull_meV_per_atom": 127, "magnetic_order": "none"}, "notes_on_the_results": {"notes": ["Without the coupling, neither edge is a threefold level that lies clear of the other bands, so no split-off energy is given."]}, "run_times": {"this_property": ["r²SCAN single point, 2 runs (76 atoms): 12 s (54 k-points) and 14 s (12 k-points) on 16 vCPUs.", "r²SCAN single point with band energies, 2 runs (76 atoms, 12 k-points): 65 s (bands at 29 k-points) and 89 s (bands at 60 k-points) on 16 vCPUs (Intel Xeon).", "r²SCAN+SOC single point with band energies (76 atoms, 12 k-points, with a search for the band edges over many further k-points): 33 s on 16 vCPUs (AMD EPYC).", "Together these used 57 vCPU-minutes."]}}